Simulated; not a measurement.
{"formula": "Rb5Co2O4", "space_group": "P-1", "property": "Bader charges", "method": {"name": "r²SCAN, with Bader's analysis of the density", "program": "our DFT code", "known_error": "In our tests on over 100 crystals, our DFT code's and VASP's mean charges of an element differed by 0.01 e in the median, and by about 0.3 e at most, in perchlorates, where our DFT code's match a calculation with all the electrons."}, "notes": ["Sites are numbered by element in the order of the structure's list, and are given only where an element's atoms differ by 0.05 e or more.", "A Bader charge is not an oxidation state: in a salt it's usually smaller, and in an alloy it also counts how the atoms share the space.", "Our own script averages the atoms' charges, and gives any maximum of the density on a bond between two like atoms of a non-metal or metalloid to those atoms.", "The remaining notes are on the crystal's structure and ground state.", "r²SCAN can choose the wrong magnetic order, or give one to a crystal that really has none.", "r²SCAN puts the magnetic metals Cr, Fe and Co too low in energy beside many of their compounds, so this crystal's energy above the hull may be too high."], "caution": "The crystal's structure or ground state is in some doubt; see the notes after the results.", "values": {"mean_charges_e": {"Rb": 0.79, "Co": 0.64, "O": -1.31}, "charges_of_unlike_sites_e": {"Co1": 0.36, "Co2": 0.93, "O1": -1.35, "O2": -1.34, "O3": -1.29, "O4": -1.28}, "mean_basin_volumes_Å3": {"Rb": 27.2, "Co": 21.2, "O": 18.3}}, "structure": {"cell": {"a": 6.932, "b": 9.193, "c": 9.569, "alpha": 62.03, "beta": 90, "gamma": 71.86}, "sites": [["Rb", "2i", 0.0989, 0.1692, 0.2215], ["Rb", "2i", 0.0985, 0.5607, 0.2223], ["Rb", "2i", 0.2664, 0.9513, 0.9762], ["Rb", "2i", 0.384, 0.3559, 0.6362], ["Rb", "2i", 0.3765, 0.8342, 0.6146], ["Co", "2i", 0.0171, 0.2078, 0.5791], ["Co", "2i", 0.39, 0.4248, 0.971], ["O", "2i", 0.1838, 0.8027, 0.3082], ["O", "2i", 0.2312, 0.2076, 0.4808], ["O", "2i", 0.3167, 0.2663, 0.9558], ["O", "2i", 0.3143, 0.6441, 0.9489]], "relaxed_in": "r²SCAN", "starting_structure": "a calculated one from the Materials Project"}, "ground_state": {"method": "r²SCAN", "program": "our DFT code", "energy_above_hull_meV_per_atom": 4, "magnetic_order": "antiferromagnetic"}, "notes_on_the_results": {"notes": ["The remaining notes are on the crystal's structure and ground state.", "Without a U, the gap in r²SCAN of a compound with moments on an open d shell can be several times too narrow."]}, "run_times": {"this_property": ["Our DFT code, r²SCAN single point with Bader charges (22 atoms, 96 k-points, spin-polarised): 6.9 min on 16 vCPUs (Intel Xeon)."]}}